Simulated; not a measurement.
{"formula": "MnAuGa", "space_group": "Immm", "property": "magnetic ground state among collinear orders", "method": {"name": "r²SCAN", "program": "dft", "known_error": "On metals of V to Ni other than oxides and halides in our tests, it told rightly whether a magnet has a net moment or is an antiferromagnet in 82 of 96, made strong magnets' net moments 14% too large on average, and gave moments to 13 of 22 that have no magnetic order. Its competing phases and elements may have used any of our builds. Put on one zero, their energies agreed within 0.13 meV per atom in nine of ten, but about one magnetic run in fifty ended in another state."}, "notes": ["The moments are spins alone, and a site's is that within a sphere whose radius is about 0.4 of its atom's shortest bond.", "The values with spin–orbit coupling rest on a further run, with no atom moved and the spins started along c. All the others leave it out.", "Plain r²SCAN's moments in the antiferromagnetic metals that we tested were about right where the measured ones are large, but 1 to 2 μB too high where those are about 2 μB or less. Plain r²SCAN also gives moments, small or large, to many metals that have no magnetic order.", "r²SCAN's large moments on Mn made several metals' volumes over 5% too large in our tests."], "caution": "Some of these results are doubtful; see the notes after them.", "values": {"magnetic_order": "antiferromagnetic", "kind_of_order_is_decided_in_this_method": true, "net_moment_μB_per_formula_unit": 0.0, "site_moments_μB": {"Mn": [4.14, -4.14]}, "with_spin_orbit": {"sizes_of_spin_moments_μB": {"Mn": 4.15}}, "without_it_on_the_same_k_points": {"sizes_of_spin_moments_μB": {"Mn": 4.14}}, "list_of_orders": [{"order": "the ground state's order (spins opposed in none of the Mn–Mn pairs at 2.85 Å, none at 2.94 Å, 2/3 at 4.43 Å, all at 5.26 Å and 3/5 at 5.30 Å)", "energy_meV_per_magnetic_atom": -21}, {"order": "spins opposed in none of the Mn–Mn pairs at 2.85 Å, none at 2.94 Å, 2/3 at 4.43 Å, none at 5.26 Å and 4/5 at 5.30 Å", "energy_meV_per_magnetic_atom": -4.6}, {"order": "parallel spins", "energy_meV_per_magnetic_atom": 0}, {"order": "spins opposed in none of the Mn–Mn pairs at 2.85 Å, all at 2.94 Å, 1/3 at 4.43 Å, none at 5.26 Å and 3/5 at 5.30 Å", "energy_meV_per_magnetic_atom": 14.4}, {"order": "spins opposed in all of the Mn–Mn pairs at 2.85 Å, all at 2.94 Å, none at 4.43 Å, all at 5.26 Å and all at 5.30 Å", "energy_meV_per_magnetic_atom": 19.1}]}, "structure": {"cell": {"a": 4.407, "b": 5.726, "c": 7.738}, "sites": [["Mn", "4g", 0, 0.251, 0], ["Au", "4i", 0, 0, 0.3235], ["Ga", "4j", 0.5, 0, 0.1635]], "relaxed_in": "r²SCAN", "starting_structure": "a calculated one from the Alexandria database"}, "ground_state": {"method": "r²SCAN", "program": "dft", "energy_above_hull_meV_per_atom": 40}, "notes_on_the_results": {"notes": ["By their coarse meshes of k-points, the list's energies can be several meV off.", "Spins are parallel out to 2.88 Å, and opposed in all of the Mn–Mn pairs at 4.41 Å and in half at 4.45 Å. The spins form alternating (101) layers, 3.8 Å apart.", "This is the lowest state found from ten collinear starts. The list's distances and energies, per Mn, are from rougher runs with fewer k-points, on the structure relaxed from parallel spins. With the two compared states relaxed and with the full k-points, this state lies 31 meV per Mn below parallel spins. The list leaves out further states, from +23 up.", "In its magnetic order, a distortion strains the crystal by up to 0.4%, which is averaged out in the structure that is given."]}}